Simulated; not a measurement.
{"film": "amorphous In–Ga–Zn oxide (In:Ga:Zn = 2:1:3)", "defect": "an oxygen vacancy", "method": "Plane-wave PAW DFT in VASP 6.6.1, with the potentials In_d, Ga_d_GW, Zn, O and H, at 450 eV, in a periodic amorphous cell of about 72 metal atoms, made self-consistent at the one k-point (¼, ¼, ¼). Each run begins with a rough one in PBEsol, which in a charged cell gives a BRMIX warning, as it starts from neutral atoms. Every run is a single point at a structure that r²SCAN relaxed in our DFT code, in a cell that a learned potential had quenched. A defect's structure is a minimum from a search about one site. It needn't be the lowest there, nor its charge the stable one. The cell has one defect for about 100 O, and a uniform background cancels any charge. Its O are matched to the perfect film's by the least movement, which also names any vacant site, and a distance from the defect is from the nearest of that site and its H. r²SCAN and LAK are meta-GGAs, and HSE06 is a screened hybrid. A quadrupole coupling, as NMR sees it, is C_Q = eQV_zz/h, where V_zz is the largest principal value in size of the electric field gradient at the nucleus, with the atoms at rest and no spin. η is that tensor's asymmetry, from 0 to 1, and near 1 the sign of C_Q means little. Q is 2.85783 for ²H, −25.58 for ¹⁷O, 772 for ¹¹⁵In, 107 for ⁷¹Ga and 122 for ⁶⁷Zn, in mb (Pyykkö, Mol. Phys. 116, 1328, 2018), the last good to 8%. The cores are frozen, so their polarisation is left out. The atoms described are any H, any hydroxyl's O, the nearest metal to any H on metal and, where electrons are trapped, the nearby metal or pair of metals whose spheres gain most s electrons in r²SCAN. Beside an H, those must also match the metals that hold the electrons in our DFT code. If that leaves no O or no metal, the most changed one is added, which is that within 4 Å whose 1s level the defect moves most, up or down. In, Ga and Zn count as bonded to O within 2.65, 2.35 and 2.5 Å, and to H within 2.45, 2.2 and 2.25, and H to O within 1.3.", "film's_making": "The film is modelled by 7 cubic, periodic and stoichiometric cells of 162 atoms, with no surface and no hydrogen of their own. A learned potential cooled each from a melt, at 10 K/ps from 1,900 to 700 K, at no pressure. 3 more of this film's cells were dropped for beginning to crystallise. r²SCAN relaxed the cells to zero pressure, though a cube keeps a shear stress of about 1 GPa, and aged them: it put a vacancy (neutral, and +2) or a proton at each O, or a hydride beside each metal atom, relaxed, undid that and relaxed again, and kept any form that was over 0.04 eV lower with no O–O or metal–metal bond. A wider search can still find lower ones. A sputtered or ALD film isn't made so, and its structure may differ.", "known_errors": "Against PySCF's r²SCAN with all electrons in 11 small molecules, the gradients at In, Ga and Zn were on average 10 to 12% too small with the usual potentials, and 2 to 4% with semicore ones, which free the next s and p shells. With either they were about 4% too small at O, and 3% too large at H. In four cells of amorphous InGaZnO₄, semicore potentials raised In's by 10%, Ga's by 9% and Zn's by 4%. No value here is corrected for that. In five defects' cells with the usual potentials, a cutoff of 600 eV or four k-points moved an element's in r²SCAN by under 1% on average. No larger cell was tried, and no second code has repeated a film.", "lab_check": "Against seven measured couplings of Zn, Ga and O in crystalline oxides and hydroxides, r²SCAN's median miss was 20%, which misses our bar of 15%, LAK's 20% and HSE06's 18%. r²SCAN's were 20 to 26% too small at three Ga, 43% at the one Zn, and up to 17% too large at three O. With semicore potentials, which we tried afterwards, its median miss was 18%. We found none at In or H, or in a film.", "series": "Quadrupole couplings: oxygen vacancies in amorphous In–Ga–Zn oxide (In:Ga:Zn = 2:1:3)", "cell": {"name": "cell 4, site 117", "atoms_with_no_defect": "In24 Ga12 Zn36 O90", "side_Å": 12.63, "film's_density_g/cm³": 6.06}, "charge": "+2", "metals_about_the_vacant_site_in_the_perfect_film": "In2Zn2", "atoms_within_4_Å_of_the_defect_or_described_below,_by_their_numbers_in_this_cell,_xyz_in_Å": "the vacant site: 0.00 0.00 0.00; O 88: 1.61 0.64 -0.26; Zn 39: 1.18 -0.86 1.00; O 77: -0.52 -0.98 1.99; In 17: -2.13 0.40 1.39; Zn 65: 1.31 0.43 -2.18; O 127: -0.55 1.58 2.12; In 20: 1.10 2.28 1.00; O 128: -2.84 1.06 -0.50; O 100: -0.12 -3.10 0.04; O 134: -0.37 1.08 -2.91; O 129: 2.01 0.52 2.36; O 73: -0.12 3.26 -0.42; O 117: 1.04 -1.43 -2.78; In 4: -1.67 2.41 -1.70; Zn 49: 0.61 -2.97 -1.74; O 96: 2.18 -2.34 1.89; In 21: 0.39 0.27 3.69; Zn 71: 3.47 1.35 -0.56; Zn 46: -0.65 -0.81 -3.72; O 125: -3.23 -1.37 1.87; In 15: -1.58 -2.75 2.43", "about_this_form": ["The film doesn't go back once this defect is undone, so its changes include a lasting rearrangement."], "nuclei": [{"nucleus": "¹⁷O of atom 100", "is": "the most changed O within 4 Å", "neighbours_(and_how_many_O_each_metal_has)": "Zn at 1.91 Å (4 O), Zn at 1.93 Å (4 O), Zn at 1.96 Å (4 O)", "from_the_defect_Å": 3.11, "in_the_perfect_film": "Zn at 1.95 Å (4 O), Zn at 1.98 Å (4 O), Zn at 1.98 Å (4 O), Zn at 2.04 Å (4 O)", "moved_from_there_Å": 0.2, "in_the_perfect_film_in_r²SCAN": {"C_Q_MHz": 2.81, "η": 0.48}, "C_Q_MHz": {"r²SCAN": 2.22, "LAK": 2.09, "HSE06": 2.3}, "η": {"r²SCAN": 0.41, "LAK": 0.48, "HSE06": 0.41}}, {"nucleus": "⁶⁷Zn of atom 49", "is": "the most changed metal within 4 Å", "neighbours": "O at 1.91, 1.93, 1.99 and 2.01 Å; nearest metal Zn at 2.95 Å", "from_the_defect_Å": 3.49, "in_the_perfect_film": "O at 1.92, 1.97, 1.97 and 1.98 Å; nearest metal Zn at 2.98 Å", "moved_from_there_Å": 0.14, "in_the_perfect_film_in_r²SCAN": {"C_Q_MHz": -18.8, "η": 0.32}, "C_Q_MHz": {"r²SCAN": -21.4, "LAK": -21.6, "HSE06": -22.6}, "η": {"r²SCAN": 0.31, "LAK": 0.32, "HSE06": 0.3}}], "other_atoms_within_4_Å": {"columns": "the atom (and its neighbours), its distance from the defect in Å, C_Q in MHz in the perfect film in r²SCAN, the same here in r²SCAN, LAK and HSE06, and η here in r²SCAN", "rows": ["O 88 (InZn3) 1.75 -2.11 -2.76 -2.73 2.82 0.93", "Zn 39 (4 O) 1.77 -21.2 19.2 19.6 19.6 0.65", "O 77 (In3Zn) 2.28 -2.46 2.06 1.99 2.12 0.85", "In 17 (5 O) 2.58 208 281 276 296 0.14", "Zn 65 (4 O) 2.58 -20.5 18.5 18.9 18.9 0.67", "O 127 (In3Zn) 2.71 1.89 1.65 1.62 1.76 0.39", "In 20 (6 O) 2.72 -102 -161 -159 -170 0.67", "O 128 (In3Zn) 3.07 2.18 -2.61 -2.39 -2.83 0.72", "O 134 (In2Zn2) 3.13 -2.15 -1.59 -1.47 -1.70 0.33", "O 129 (In3Zn2, was In3Zn) 3.14 -1.97 -1.73 -1.69 -1.80 0.49", "O 73 (In2Zn2) 3.29 1.34 -2.09 -1.92 -2.33 0.85", "O 117 (Zn4) 3.29 -1.43 2.85 2.72 2.96 0.55", "In 4 (6 O) 3.39 -147 -110 -107 -116 0.89", "O 96 (InZn4) 3.72 1.11 0.50 0.55 0.51 0.80", "In 21 (6 O) 3.72 -152 -249 -248 -263 0.61", "Zn 71 (5 O, was 4 O) 3.76 -23.2 -13.1 -13.3 -13.6 0.64", "Zn 46 (4 O) 3.86 22.6 23.1 23.7 23.2 0.28", "O 125 (In2Zn2) 3.98 2.85 -2.30 -2.18 -2.35 0.70", "In 15 (5 O) 3.99 -136 182 181 189 0.76"]}, "run_times": ["r²SCAN ground state, with core levels and field gradients, in VASP, 2 runs (161 to 162 atoms): 639 to 672 s each on 16 vCPUs (AMD EPYC, Intel Xeon).", "LAK ground state, with core levels and field gradients, in VASP (161 atoms): 623 s on 16 vCPUs (AMD EPYC).", "HSE06 ground state, with core levels and field gradients, in VASP (161 atoms): 2,977 s on 16 vCPUs (AMD EPYC)."]}